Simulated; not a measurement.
{"material": "amorphous SiO₂/largely crystalline HfO₂ with an oxide layer of 75% Ge and 25% Pr", "family": "dipole layers between amorphous silica and largely crystalline hafnia", "design": {"dopant": "Ge", "codopant": "Pr", "share": 25}, "added_cations_1e14_per_cm2": {"Ge": 5.44, "Pr": 1.81}, "method": "Learned potentials made this structure. NEP89 quenched the two films, and PET-MAD relaxed them, and then, with every mass set to 25 u, melted the middle of the stack at 5000 K, held it at 3200 K for 4.5 ps, cooled it to 1400 K in 9 ps and then to 100 K, and relaxed it. r²SCAN in our DFT code at 500 eV (PAW, Γ point, dipole correction) then relaxed it for up to 12 steps, towards 0.12 eV/Å. Atoms tagged 0 stayed where the potentials put them, and those tagged 2 moved as one body. The undoped stacks' and crystalline oxides' values were calculated beforehand in our DFT code, with the same PAW files. A threshold shift is the vacuum step of a blank, which is the same stack with a layer of HfO₂, less this stack's. The learned potential is poor for open 4f shells, so it melted La in place of Pr, and only the DFT relaxation tells the two apart. There Pr is trivalent, with its 4f electrons held in the core, so their levels are left out of the gap.", "check_against_measurements": "This method missed its check: for six elements, differences between mean shifts were 0.32 V off, where 0.25 was allowed and predicting no change gives 0.44. That supports a large change's direction, and not its size. The other quantities are unchecked. No measured shift was compared for Ge. No measured shift was compared for Pr.", "limits": "There is no silicon channel, gate metal or fixed charge, and the layer was put at the interface by hand. The potentials have no explicit long-range electrostatics. PET-MAD's energies favour large dipoles more than r²SCAN's do, so it probably exaggerates differences between layers. The slab's free faces can set its gap. The melt's height is fixed by an assumed volume for each oxide, which the added thickness mostly repeats.", "note": "This is one small glass. Its step scatters from glass to glass by 0.6 to 1.2 V, depending on the layer, so only the mean of many is a prediction. A state's shares are as our DFT code divides it among the atoms, and another division would give other shares.", "caution": "Some of these results are doubtful; see the notes after them.", "zero_of_the_shifts": "The blank only adds HfO₂ to HfO₂, which should shift nothing, yet its vacuum step lies 0.26 ± 0.05 V from that of the stack with no layer, for an unknown cause. So the zero of these shifts is unsure by about that much, and those from the blank were mostly more negative than the measured ones. This layer's mean shift is negative from the blank and positive from the stack with no layer, so the calculation doesn't show which way it moves a threshold.", "threshold_shift_of_all_cells_V": {"mean": -0.194, "standard_error": 0.071, "cells": 126, "mean_from_the_stack_with_no_layer": 0.079}, "r2SCAN": {"vacuum_step_hafnia_less_silica_eV": -1.058, "slab_gap_eV": 4.195, "highest_filled_state_shares": {"O": 0.95, "Si": 0.0, "Hf": 0.01, "Ge": 0.03, "Pr": 0.01}, "lowest_empty_state_shares": {"O": 0.56, "Si": 0.05, "Hf": 0.25, "Ge": 0.12, "Pr": 0.02}, "threshold_shift_V": -0.435, "largest_force_left_eV_per_angstrom": 0.086, "dopants": {"Ge": {"effective_coordination_number": 4.11, "oxygen_bond_angstrom": 1.767, "share_of_its_oxygens_on_Si": 0.39, "share_of_its_oxygens_on_Hf": 0.39}, "Pr": {"effective_coordination_number": 4.37, "oxygen_bond_angstrom": 2.34, "share_of_its_oxygens_on_Si": 0.56, "share_of_its_oxygens_on_Hf": 0.11}}, "Si_O_Si_bridges": 40, "oxygens_on_one_Si": 16, "O_O_bonds": 0}, "HSE06_on_that_structure": {"vacuum_step_hafnia_less_silica_eV": -1.169, "slab_gap_eV": 5.349}, "structure_from_the_learned_potentials": {"cell_angstrom": [10.5, 10.5, 29.0], "elements": "O Si Si O O Si Si O O Si O O Si O O O O O Si O O O O O O O O O Si O O Si O O O Si Si O O O Si O O O Si O O Si O O Si Si Si O Si O O O O Si O O Si Si Si O Si Si O O O O Hf Hf O Hf Hf O O O Hf Hf O O O O O O O O O O Hf O O O Hf Hf Hf O O O O O O Hf O Hf O O O O O O O O O Hf Hf Hf O O O Hf O O O Hf O O Hf Hf Hf O O Hf O O Hf O O Hf O Hf O O Ge Pr O O O O Ge Ge O Ge O O O Pr O O Ge O O O Ge", "tags": "10001011111010010011000010101010111011110000100001011100011010100010011012111211221212221212222112122111222112121122222121111112121121222211112211111111111111111111111", "positions_angstrom": [[10.174, 0.088, 9.866], [2.773, 7.508, 6.004], [5.548, 6.995, 6.808], [3.584, 1.217, 7.749], [2.431, 1.443, 10.238], [3.217, 6.475, 8.514], [10.409, 4.796, 10.453], [2.384, 5.55, 13.806], [4.727, 0.25, 9.923], [6.045, 10.009, 10.577], [8.528, 2.408, 9.09], [2.497, 7.604, 7.604], [1.167, 2.057, 16.317], [8.548, 8.969, 5.846], [0.393, 4.509, 6.583], [9.268, 5.606, 13.52], [6.854, 7.806, 7.32], [10.115, 5.268, 8.946], [3.801, 1.457, 9.364], [1.105, 8.083, 15.03], [9.142, 8.653, 8.416], [6.147, 5.694, 6.047], [2.276, 0.732, 5.617], [8.913, 0.657, 7.383], [1.036, 3.659, 10.599], [10.33, 0.14, 5.239], [0.625, 1.406, 12.004], [8.212, 4.478, 7.29], [9.894, 0.524, 11.412], [4.796, 1.503, 5.467], [9.008, 4.209, 11.017], [2.027, 4.667, 6.536], [2.879, 6.687, 10.063], [9.519, 9.836, 12.41], [4.265, 2.988, 9.73], [0.05, 9.358, 8.837], [5.556, 3.942, 9.58], [6.093, 8.664, 16.304], [6.299, 10.363, 12.113], [2.045, 7.733, 12.314], [6.69, 4.342, 6.747], [7.545, 0.778, 5.123], [4.416, 7.71, 5.852], [2.776, 3.269, 6.127], [5.487, 4.305, 15.471], [5.593, 3.934, 7.89], [2.401, 5.958, 5.569], [9.656, 5.201, 7.398], [9.346, 6.672, 6.787], [8.635, 1.639, 11.593], [8.824, 0.057, 5.851], [1.733, 2.389, 11.359], [1.576, 7.28, 10.802], [0.911, 8.392, 9.855], [1.202, 10.078, 5.944], [2.55, 5.073, 8.025], [4.798, 6.534, 8.168], [0.427, 6.172, 11.175], [5.648, 5.419, 10.253], [6.364, 1.635, 5.88], [6.627, 3.125, 10.519], [6.475, 1.238, 7.462], [8.205, 2.869, 10.61], [3.366, 1.736, 6.234], [7.773, 1.135, 8.446], [0.888, 9.844, 7.535], [3.158, 6.924, 13.314], [8.456, 7.984, 7.112], [6.737, 3.186, 5.635], [10.183, 6.041, 16.504], [7.276, 0.081, 9.601], [1.851, 8.677, 5.351], [4.545, 2.894, 19.798], [4.562, 2.182, 23.451], [1.227, 10.471, 18.468], [8.187, 8.877, 19.608], [1.051, 8.813, 19.718], [2.811, 1.034, 23.875], [4.676, 1.184, 18.386], [9.878, 2.147, 19.911], [2.809, 10.1, 22.348], [6.314, 10.098, 22.346], [7.092, 6.763, 12.496], [4.561, 3.435, 21.87], [0.623, 7.865, 17.998], [6.314, 8.726, 23.816], [9.812, 8.724, 23.828], [8.072, 8.687, 21.865], [7.547, 6.427, 15.49], [2.809, 6.286, 23.877], [6.262, 9.366, 20.108], [4.562, 0.711, 22.06], [9.809, 4.845, 22.352], [8.061, 5.963, 22.057], [6.312, 1.033, 23.874], [2.892, 9.906, 20.241], [9.846, 0.975, 18.2], [4.561, 7.433, 23.448], [6.124, 5.268, 18.101], [1.053, 8.687, 21.865], [8.064, 3.437, 21.868], [9.81, 10.01, 20.109], [2.703, 7.394, 19.918], [6.465, 2.188, 19.675], [1.06, 0.714, 22.059], [2.808, 4.846, 22.355], [4.56, 5.96, 22.062], [1.034, 3.372, 19.706], [6.248, 4.688, 20.119], [6.313, 3.475, 23.822], [3.697, 9.293, 17.807], [8.063, 0.714, 22.056], [2.663, 6.56, 16.862], [2.838, 4.444, 20.327], [1.06, 3.436, 21.872], [2.807, 8.726, 23.816], [6.311, 6.285, 23.875], [8.063, 2.181, 23.45], [6.311, 4.847, 22.352], [9.757, 6.098, 18.531], [4.562, 8.685, 21.865], [4.143, 3.594, 14.93], [2.6, 1.318, 16.596], [4.344, 7.782, 16.4], [8.096, 7.606, 17.914], [4.913, 6.975, 18.493], [9.797, 4.672, 20.219], [8.063, 7.433, 23.448], [8.346, 2.37, 17.895], [9.807, 3.473, 23.826], [8.156, 3.36, 19.716], [6.631, 1.372, 17.545], [1.058, 7.434, 23.449], [10.386, 1.066, 16.177], [9.808, 6.281, 23.877], [9.812, 10.095, 22.35], [9.811, 1.03, 23.877], [1.059, 5.962, 22.061], [4.389, 8.648, 19.701], [0.718, 2.696, 17.777], [2.672, 2.021, 19.501], [2.97, 5.787, 18.78], [2.811, 3.476, 23.827], [1.06, 2.18, 23.454], [8.606, 8.932, 15.042], [4.334, 4.29, 18.358], [5.758, 6.816, 11.348], [7.65, 0.337, 13.857], [5.844, 8.339, 10.46], [3.752, 7.805, 14.517], [6.492, 4.378, 14.165], [6.182, 3.575, 16.766], [7.706, 8.015, 16.203], [2.943, 0.61, 18.198], [2.67, 2.975, 12.557], [7.611, 5.704, 13.876], [1.379, 3.15, 15.11], [8.086, 4.947, 18.348], [5.174, 5.784, 16.177], [10.076, 7.739, 13.462], [8.056, 10.355, 18.147], [1.112, 5.149, 18.611], [2.634, 3.818, 14.1], [6.631, 1.005, 15.672], [9.706, 7.497, 19.983], [4.364, 6.516, 12.34], [1.022, 7.128, 16.43]]}, "structure_after_r2SCAN": {"cell_angstrom": [10.5, 10.5, 29.0], "elements": "O Si Si O O Si Si O O Si O O Si O O O O O Si O O O O O O O O O Si O O Si O O O Si Si O O O Si O O O Si O O Si O O Si Si Si O Si O O O O Si O O Si Si Si O Si Si O O O O Hf Hf O Hf Hf O O O Hf Hf O O O O O O O O O O Hf O O O Hf Hf Hf O O O O O O Hf O Hf O O O O O O O O O Hf Hf Hf O O O Hf O O O Hf O O Hf Hf Hf O O Hf O O Hf O O Hf O Hf O O Ge Pr O O O O Ge Ge O Ge O O O Pr O O Ge O O O Ge", "tags": "10001011111010010011000010101010111011110000100001011100011010100010011012111211221212221212222112122111222112121122222121111112121121222211112211111111111111111111111", "positions_angstrom": [[10.19, 0.116, 9.822], [2.773, 7.508, 6.004], [5.548, 6.995, 6.808], [3.584, 1.217, 7.749], [2.397, 1.424, 10.191], [3.217, 6.475, 8.514], [10.34, 4.766, 10.442], [2.235, 5.687, 13.661], [4.732, 0.296, 9.903], [6.027, 10.007, 10.526], [8.507, 2.417, 9.086], [2.497, 7.604, 7.604], [0.83, 2.21, 15.97], [8.548, 8.969, 5.846], [0.393, 4.509, 6.583], [9.077, 5.566, 13.422], [6.854, 7.806, 7.32], [10.115, 5.268, 8.946], [3.782, 1.475, 9.353], [0.947, 8.338, 14.759], [9.142, 8.653, 8.416], [6.147, 5.694, 6.047], [2.276, 0.732, 5.617], [8.913, 0.657, 7.383], [0.913, 3.584, 10.502], [10.33, 0.14, 5.239], [0.613, 1.38, 11.98], [8.212, 4.478, 7.29], [9.884, 0.521, 11.367], [4.796, 1.503, 5.467], [8.923, 4.228, 10.997], [2.027, 4.667, 6.536], [2.83, 6.644, 10.05], [9.466, 9.8, 12.287], [4.212, 3.013, 9.711], [0.05, 9.358, 8.837], [5.517, 3.945, 9.576], [5.905, 8.823, 15.992], [6.288, 10.322, 12.056], [1.929, 7.827, 12.192], [6.69, 4.342, 6.747], [7.545, 0.778, 5.123], [4.416, 7.71, 5.852], [2.776, 3.269, 6.127], [5.207, 4.468, 15.24], [5.593, 3.934, 7.89], [2.401, 5.958, 5.569], [9.656, 5.201, 7.398], [9.346, 6.672, 6.787], [8.621, 1.636, 11.565], [8.824, 0.057, 5.851], [1.679, 2.375, 11.284], [1.512, 7.245, 10.74], [0.861, 8.343, 9.796], [1.202, 10.078, 5.944], [2.55, 5.073, 8.025], [4.798, 6.534, 8.168], [0.386, 6.13, 11.173], [5.613, 5.417, 10.244], [6.364, 1.635, 5.88], [6.575, 3.101, 10.509], [6.475, 1.238, 7.462], [8.155, 2.87, 10.599], [3.366, 1.736, 6.234], [7.773, 1.135, 8.446], [0.888, 9.844, 7.535], [3.037, 7.038, 13.168], [8.456, 7.984, 7.112], [6.737, 3.186, 5.635], [9.932, 6.325, 16.17], [7.282, 0.063, 9.575], [1.851, 8.677, 5.351], [4.257, 3.11, 19.448], [4.283, 2.396, 23.106], [0.959, 10.678, 18.138], [7.913, 9.07, 19.302], [0.79, 9.037, 19.399], [2.532, 1.248, 23.53], [4.39, 1.428, 18.025], [9.617, 2.347, 19.593], [2.53, 10.313, 22.003], [6.035, 10.312, 22.001], [6.994, 6.865, 12.417], [4.283, 3.649, 21.524], [0.317, 8.113, 17.699], [6.035, 8.939, 23.471], [9.533, 8.938, 23.482], [7.794, 8.901, 21.52], [7.281, 6.439, 15.383], [2.531, 6.5, 23.532], [5.989, 9.608, 19.782], [4.283, 0.924, 21.716], [9.53, 5.058, 22.007], [7.782, 6.177, 21.712], [6.034, 1.247, 23.529], [2.621, 10.132, 19.906], [9.555, 1.146, 17.902], [4.282, 7.646, 23.103], [5.919, 5.518, 17.785], [0.775, 8.9, 21.52], [7.785, 3.651, 21.523], [9.533, 10.22, 19.768], [2.436, 7.622, 19.582], [6.18, 2.426, 19.353], [0.782, 0.928, 21.714], [2.529, 5.06, 22.01], [4.281, 6.174, 21.717], [0.762, 3.575, 19.346], [6.023, 4.941, 19.785], [6.034, 3.688, 23.478], [3.442, 9.536, 17.484], [7.785, 0.927, 21.711], [2.418, 6.83, 16.603], [2.561, 4.64, 19.985], [0.782, 3.649, 21.527], [2.528, 8.94, 23.471], [6.032, 6.499, 23.53], [7.785, 2.394, 23.105], [6.032, 5.061, 22.006], [9.507, 6.302, 18.222], [4.284, 8.899, 21.52], [3.872, 3.679, 14.815], [2.27, 1.48, 16.224], [4.125, 8.012, 16.141], [7.776, 7.729, 17.681], [4.673, 7.209, 18.198], [9.544, 4.877, 19.879], [7.784, 7.646, 23.102], [8.087, 2.541, 17.588], [9.528, 3.686, 23.481], [7.894, 3.556, 19.381], [6.359, 1.579, 17.227], [0.779, 7.648, 23.104], [10.042, 1.224, 15.832], [9.529, 6.495, 23.532], [9.533, 10.308, 22.005], [9.532, 1.243, 23.532], [0.78, 6.175, 21.716], [4.124, 8.883, 19.382], [0.407, 2.865, 17.429], [2.391, 2.237, 19.13], [2.729, 6.004, 18.469], [2.532, 3.689, 23.482], [0.782, 2.394, 23.109], [8.446, 8.907, 14.796], [4.107, 4.538, 18.055], [5.673, 6.866, 11.273], [7.646, 0.382, 13.748], [5.761, 8.36, 10.343], [3.587, 8.036, 14.275], [6.185, 4.507, 13.918], [5.954, 3.78, 16.523], [7.471, 8.077, 15.951], [2.664, 0.827, 17.833], [2.608, 3.072, 12.409], [7.432, 5.732, 13.763], [1.046, 3.311, 14.775], [7.87, 5.113, 18.008], [4.859, 5.962, 15.88], [9.934, 7.705, 13.267], [7.784, 10.517, 17.817], [0.867, 5.349, 18.253], [2.422, 3.942, 13.918], [6.412, 1.22, 15.377], [9.442, 7.695, 19.682], [4.267, 6.574, 12.249], [0.79, 7.397, 16.155]]}, "notes_on_the_results": {"known_limit": "Where our DFT code holds a lanthanide's 4f shell in the core, it uses pslibrary's PAW files with an added f projector. That projector was set by agreement with VASP, so a repeat in VASP isn't wholly independent. "}, "run_times": ["melt and quench of 2 cells with the learned potential PET-MAD, 64 runs (167 atoms): 2,354 to 7,652 s each on 4 vCPUs (AMD EPYC, Intel Xeon).", "r²SCAN relaxation in our DFT code, 128 runs (167 atoms): 115 to 1,089 s each on 16 vCPUs (AMD EPYC, Intel Xeon).", "HSE06 single point in our DFT code, 4 runs (167 atoms): 449 to 905 s each on 16 vCPUs (AMD EPYC, Intel Xeon)."]}